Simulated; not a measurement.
{"formula": "FeCO3", "space_group": "R-3c", "property": "relaxed structure and ground state", "method": {"name": "r²SCAN0", "program": "dft", "in_general": "The crystal is relaxed with density functional theory in a plane-wave PAW code, using r²SCAN0, a hybrid of r²SCAN with a quarter of exact exchange, with spin. DFT starts from a learned potential's guess (PET-MAD or PET-OMat) where that lies near the starting structure, and from the starting structure too where the guess goes far. A few collinear magnetic orders are tried wherever a moment survives, and the relaxation keeps the starting symmetry unless such an order lowers it. All this is at 0 K, for perfectly ordered crystals, without zero-point energy, spin–orbit coupling, a Hubbard U or long-range dispersion forces. Here r²SCAN relaxes each crystal first and searches its magnetic orders. r²SCAN0 then relaxes it again on a coarser k-mesh, and its energy is corrected to the usual mesh by the change that r²SCAN shows between the two. In HSE06, where we tested it, that leaves an error of about 2 meV per atom in an insulator, and up to 20 in a metal. Where both functionals give a crystal no moments and a gap of over 0.15 eV, and r²SCAN shows that the coarser mesh displaces its structure, that is corrected in the same way."}, "structure": {"cell": {"a": 4.667, "c": 15.294}, "sites": [["Fe", "6b", 0, 0, 0], ["C", "6a", 0, 0, 0.25], ["O", "18e", 0.2731, 0, 0.25]], "relaxed_in": "r²SCAN0", "starting_structure": "a measured one from the Crystallography Open Database", "before_relaxation": {"space_group": "R-3c", "cell": {"a": 4.687, "c": 15.383}, "sites": [["Fe", "6b", 0, 0, 0], ["C", "6a", 0, 0, 0.25], ["O", "18e", 0.2743, 0, 0.25]]}}, "values": {"volume_Å3_per_atom": 9.62, "density_g_per_cm3": 4.0, "formation_energy_eV_per_atom": -1.73, "band_gap_eV": 4.99, "least_direct_gap_eV": 5.02, "magnetic_order": "antiferromagnetic", "net_spin_moment_μB_per_formula_unit": 0.0, "largest_atomic_spin_moment_μB": 3.53}, "measured": ["Measured at an unlisted temperature: a = 4.687 Å and c = 15.383 Å (Elliot, Acta Crystallographica B, 2010; COD 2104746). The relaxed volume is 1.4% smaller. In the measured cell, the relaxed fractional coordinates put every atom within 0.01 Å of its measured place."], "notes_on_the_results": {"notes": ["Relaxed FeCO₃: space group R-3c, 10 atoms in the primitive cell, 9.62 Å³ per atom, 4.00 g/cm³", "Neighbours: Fe has 6 O at 2.14 Å [FeO₆ octahedron]. C has 3 O at 1.27 Å. O has 1 C at 1.27 Å and 2 Fe at 2.14 Å. The shortest Fe–Fe distance is 3.71 Å.", "Formation energy: −1.730 eV per atom, from ferromagnetic bcc Fe (space group Im-3m), graphite (space group P6_3/mmc) and O₂ molecules.", "Magnetism: antiferromagnetic, with no net moment. Spins are opposed in all of the Fe–Fe pairs at 3.71 Å and in none at 4.67 Å. The spins form alternating (001) layers, 2.5 Å apart. The moments within atomic spheres, whose radii are about 0.4 of each atom's shortest bond and so grow with it, are Fe ±3.53 μB. r²SCAN searched the magnetic orders from 11 collinear starts, and its best with opposed spins was then relaxed in r²SCAN0, as were parallel spins. In r²SCAN0 it lies 4.7 meV per Fe below them. In r²SCAN itself, the best order with opposed spins lies 10.3 meV per Fe below parallel spins.", "This order strains the crystal by up to 1.3% and shifts atoms by up to 0.03 Å, which is averaged out in the structure above. Before that averaging, Fe has 6 O (2 at 2.10, 2 at 2.15 and 2 at 2.16 Å).", "r²SCAN had relaxed the crystal to 9.65 Å³ per atom.", "Band gap (r²SCAN0): 4.99 eV, indirect, from Γ to the zone-boundary point k = (0, 0, 1.5). The least direct gap is 5.02 eV, at the zone-boundary point k = (0, 0, 1.5). On this structure r²SCAN's gap is 1.03 eV, and its least direct gap is 1.06 eV. Here k is in the reciprocal axes of the conventional cell."]}, "run_times": {"this_calculation": ["r²SCAN single point, 12 runs: from 3 s (10 atoms, 200 k-points, light settings) to 40 s (20 atoms, 32 k-points, spin-polarised) on 4 vCPUs (AMD EPYC), summing to 3.0 min.", "r²SCAN single point, 15 runs (spin-polarised): from 5 s (20 atoms, 100 k-points, light settings) to 91 s (20 atoms, 256 k-points) on 16 vCPUs, summing to 7.0 min.", "r²SCAN relaxation, 6 runs (spin-polarised): from 17 s (10 atoms, 432 k-points, 5 steps) to 3.9 min (20 atoms, 256 k-points, 8 steps) on 16 vCPUs (AMD EPYC), summing to 11 min.", "r²SCAN relaxation, with its SCF unconverged (20 atoms, 98 k-points, spin-polarised, 2 steps): 85 s on 16 vCPUs (AMD EPYC).", "r²SCAN0 single point, 4 runs (20 atoms, 32 k-points, spin-polarised): 3.4 to 8.9 min each on 16 vCPUs, summing to 22 min.", "PBEsol+U single point, 4 runs (20 atoms, 12 k-points, spin-polarised): 5 to 26 s each on 4 vCPUs (AMD EPYC), summing to 51 s.", "PBEsol+U search for the lowest filling of the orbitals, 2 runs (20 atoms, 12 k-points, spin-polarised, light settings): 23 to 61 s each on 4 vCPUs (AMD EPYC).", "r²SCAN0 relaxation, 2 runs (20 atoms, 32 k-points, spin-polarised): 13 min (5 steps) and 34 min (9 steps) on 16 vCPUs (AMD EPYC).", "r²SCAN single point with band energies, 3 runs (10 atoms, 400 k-points, spin-polarised): from 23 s (bands at 327 k-points) to 30 s (bands at 34 k-points) on 16 vCPUs (AMD EPYC), summing to 80 s.", "r²SCAN0 single point with band energies (10 atoms, 72 k-points, bands at 3 k-points, spin-polarised): 2.1 min on 16 vCPUs (AMD EPYC).", "Together these used 25 vCPU-hours."]}}